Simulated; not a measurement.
{"formula": "RbAuSe", "space_group": "Cmcm", "property": "point defect", "of": {"defect": "Au vacancy"}, "method": {"name": "HSE06 supercell at one k-point, with the atoms held where r²SCAN+rVV10 left them after a search in PBEsol, and corrected for its size", "program": "VASP 6.6.1, with our DFT code for the band gap and the permittivities, and pydefect 0.10.1 for the correction", "known_error": "This sort of defect wasn't checked systematically, but donors' levels deeper than 0.1 eV were 0.3 eV from measured ones on average, and anion vacancies' 0.5 eV; it binds localised holes less deeply than our study in r²SCAN, by up to 2 eV in the widest gaps."}, "notes": ["Charges from +1 to −1 were calculated, in a supercell of 48 atoms whose images lie 12.6 Å apart. There, at one mean-value k-point, away from Γ, VASP relaxed eight defect structures with PBEsol, and then, with r²SCAN+rVV10, the best at each charge that the defect held. A relaxation stops, often at its first step in the second functional, once it is predicted to gain under 4 meV more in the first or 8 meV in the second, and that gain is counted. One that runs out of steps may have up to 50 meV left. The size correction (after Kumagai and Oba) uses a static permittivity of 5.3 to 9.5 by axis.", "The remaining notes are on the crystal's structure and ground state.", "The gap in r²SCAN+rVV10 is typically 20 to 30% too narrow, by our tests.", "With spin–orbit coupling a gap in r²SCAN+rVV10 is usually too narrow, so it needn't be nearer the real one than the gap without."], "caution": "Some of these results are doubtful; see the notes after them.", "structure": {"cell": {"a": 6.719, "b": 8.348, "c": 6.688}, "sites": [["Rb", "4c", 0, 0.3686, 0.25], ["Au", "4a", 0, 0, 0], ["Se", "4c", 0, 0.788, 0.25]], "relaxed_in": "r²SCAN+rVV10", "starting_structure": "a measured one from the Crystallography Open Database"}, "values": {"stable_charges": null, "transition_levels": null}, "ground_state": {"method": "r²SCAN+rVV10", "program": "our DFT code", "energy_above_hull_meV_per_atom": 0, "magnetic_order": "none"}, "notes_on_the_results": {"notes": ["VASP then ran HSE06 on four of the defect's structures and on the perfect cell, with the atoms held. Those are the states that were stable in r²SCAN or might become so, and the hybrid hasn't tested any other charge. The valence-band top is the perfect cell's highest level, moved by r²SCAN's step from its k-point to the true top, and the gap of 2.7 eV is HSE06's by our DFT code. These values leave out spin–orbit coupling, which narrows the ground state's gap by 0.10 eV.", "Its levels in HSE06 aren't settled, since not every run finished soundly.", "Counting from the valence-band top, the study from r²SCAN+rVV10's energies, in the same gap, has (+1/0) unsettled at 0.25 eV; (0/−1) at 0.61 eV. That study's energy at a charge of 0 isn't plain r²SCAN's, whose self-interaction tends to spread a carrier. The trapped hole's energy is taken from its orbital, as calculated in the same structure without that carrier.", "These further numbers aren't settled. By HSE06's own states, at +1, 0 and −1, the metastable (0/−1) lies 0.31 eV above the valence-band top, and (+1/−1) lies 0.57 eV above the valence-band top."]}, "run_times": {"this_property": ["Our DFT code, r²SCAN single point, 2 runs (6 atoms): 6 s (60 k-points) and 6 s (192 k-points) on 4 vCPUs (AMD EPYC).", "Our DFT code, r²SCAN single point with band energies, 4 runs (6 atoms, 60 k-points): from 6 s to 8 s (both of those: bands at 16 k-points) on 4 vCPUs (AMD EPYC), summing to 29 s.", "Our DFT code, HSE06 single point with band energies (6 atoms, 64 k-points, bands at 3 k-points): 50 s on 16 vCPUs (AMD EPYC).", "Our DFT code, r²SCAN single point with band energies (6 atoms, 108 k-points, bands at 4 k-points): 8 s on 4 vCPUs (AMD EPYC).", "Our DFT code, r²SCAN DFPT Γ-point phonons, permittivity and Born charges with their ground state (6 atoms, 72 k-points, further k-points of its own for the field's response): 24 s on 16 vCPUs (AMD EPYC).", "pydefect, finite-size charge corrections, 12 runs: 2 to 3 s each on 4 vCPUs, summing to 26 s.", "Its runs, timed or not, include those on the perfect crystal, and the semilocal search for the defect's structures."]}}